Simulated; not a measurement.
{"formula": "Y(SeO3)F", "space_group": "P2_1/m", "property": "refractive index and optical absorption", "method": {"name": "r²SCAN by independent particles, moved to HSE06's gap, without excitons, local fields, phonons or spin–orbit coupling", "program": "dft", "known_error": "In our tests on 54 crystals with direct gaps over 1.2 eV, it missed the refractive index measured below the gap by 3% on average, while Abbe numbers were about a quarter too high, and absorption near the edge was often only half the measured."}, "notes": ["Local fields, which are strong in a molecule or a molecular ion, would lower the index most along its bonds, and can halve the birefringence.", "Coordinates of k are in the reciprocal axes of the conventional cell.", "The remaining notes are on the crystal's structure and ground state.", "A real form can lie above another if it is made at high pressure or temperature. DFT can also misrank two forms, as r²SCAN puts rutile above anatase, and hcp Co above bcc.", "The gap in r²SCAN is typically 20 to 30% too narrow, by our tests."], "caution": "The crystal's structure or ground state is in some doubt; see the notes after the results.", "structure": {"cell": {"a": 4.387, "b": 7.012, "c": 6.562, "beta": 95.68}, "sites": [["Y", "2e", 0.0401, 0.25, 0.1326], ["Se", "2e", 0.8175, 0.25, 0.6482], ["O", "2e", 0.0781, 0.25, 0.4797], ["O", "4f", 0.0566, 0.5741, 0.1808], ["F", "2e", 0.5396, 0.25, 0.1411]], "relaxed_in": "r²SCAN", "starting_structure": "a calculated one from the Materials Project"}, "values": {"refractive_index_at_long_wavelengths": 1.69, "electronic_permittivity": 2.87, "refractive_index_at_589_nm": 1.72, "refractive_index_at_589_nm_by_polarisation": {"nearly perpendicular to the bc plane": 1.61, "along b": 1.74, "at 7° from c": 1.8}, "birefringence_at_long_wavelengths": 0.182, "birefringence_at_589_nm": 0.196, "abbe_number": 44, "onset_of_direct_absorption_at_1_per_μm_eV": 5.6, "onset_above_band_gap_eV": 0.11, "onset_of_direct_absorption_at_10_per_μm_eV": 6.26, "direct_absorption_at_589_nm_per_μm": 0, "efficiency_of_an_ideal_solar_cell_0.5_μm_thick_by_direct_absorption_percent": 0.0}, "ground_state": {"method": "r²SCAN", "program": "dft", "energy_above_hull_meV_per_atom": 11, "magnetic_order": "none"}, "notes_on_the_results": {"notes": ["Every transition is moved up by 1.04 eV, which makes the least direct gap 5.60 eV, as in HSE06. The band gap in HSE06 is 5.49 eV, and without phonons nothing is absorbed between the two.", "The transition across r²SCAN's least direct gap, at a point near k = (0.48, 0, −0.33), is weak: its Kane energy 2|p|²/m is 0.38 eV, as a mean over polarisations. The first transition at that point whose mean Kane energy is 1 eV or more lies 1.87 eV higher.", "Some polarisation reaches 1 per μm at 5.60 eV, and at 6.14 eV all of them do, a spread of 0.54 eV.", "Up to 13 eV, the mean ε₂, smoothed, has peaks of 3.7 at 7.5 eV, 3.1 at 9.6 eV and 3.5 at 11.4 eV.", "The onsets share the error of HSE06's gap. In our tests on crystals other than halides to which it gave 4 to 6 eV, HSE06 missed 14 measured band gaps by 0.4 eV on average, nearly always too narrow, and 28 edges of absorption by as much, either way.", "The remaining notes are on the crystal's structure and ground state.", "Another structure of this formula, one from the Materials Project in space group P2_1/c, lies 7 meV per atom below the crystal."]}, "run_times": {"this_property": ["HSE06 single point with band energies (12 atoms, 24 k-points, bands at 3 k-points): 26 s on 16 vCPUs (Intel Xeon).", "r²SCAN single point with independent-particle optics, 2 runs (12 atoms, 90 k-points): 13 s (1 k-point for the optics, 36 empty bands) and 2.2 min (52 empty bands) on 4 vCPUs (AMD EPYC).", "Together these used 17 vCPU-minutes."]}}